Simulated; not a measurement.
{"formula": "C2H6GaI3Se", "space_group": "P2_1/c", "property": "electric field gradients and quadrupole couplings", "method": {"name": "r²SCAN+rVV10", "program": "dft", "known_error": "In our tests on 74 crystals, 83 quadrupole couplings of various elements lay typically 10% from the measured ones, and within 25% four times in five, though small ones can be far off."}, "notes": ["The gradients are for atoms at rest. Vzz is the tensor's principal value of largest size. A coupling is the size of eQVzz/h, for the isotope's tabulated quadrupole moment Q (Stone, IAEA, INDC(NDS)-0833, 2021). A site's number counts its element's sites in the structure's order.", "Spin–orbit coupling is left out, which can move the gradients at and beside I. In our tests it moved some heavy elements' by next to nothing, and Bi's in Bi₂Se₃ by over half.", "Our tests had no ²H. Where water or a CH₃, NH₃ or NH₄ group turns, a measured coupling is an average, and can be far smaller.", "The remaining notes are on the crystal's structure and ground state.", "In a crystal of molecules, the gap in r²SCAN+rVV10 was typically 35 to 45% narrower than by G₀W₀ in our tests.", "With spin–orbit coupling a gap in r²SCAN+rVV10 is usually too narrow, so it needn't be nearer the real one than the gap without."], "caution": "The crystal's structure or ground state is in some doubt; see the notes after the results.", "structure": {"cell": {"a": 7.567, "b": 12.63, "c": 12.281, "beta": 115.78}, "sites": [["Ga", "4e", 0.2347, 0.2011, 0.363], ["C", "4e", 0.1307, 0.6548, 0.8405], ["C", "4e", 0.2561, 0.6691, 0.2323], ["H", "4e", 0.0206, 0.5942, 0.8261], ["H", "4e", 0.1182, 0.7195, 0.8953], ["H", "4e", 0.216, 0.6175, 0.289], ["H", "4e", 0.277, 0.6204, 0.8791], ["H", "4e", 0.2403, 0.6292, 0.15], ["H", "4e", 0.4044, 0.6998, 0.2816], ["Se", "4e", 0.0808, 0.7092, 0.6815], ["I", "4e", 0.1855, 0.0939, 0.1766], ["I", "4e", 0.2911, 0.0907, 0.5476], ["I", "4e", 0.4705, 0.1443, 0.9096]], "relaxed_in": "r²SCAN+rVV10", "starting_structure": "a calculated one from the Materials Project"}, "values": {"sites": {"Ga": {"Vzz_1e21_V_per_m2": 2.09, "asymmetry": 0.16, "isotope": "69Ga", "quadrupole_coupling_size_MHz": 8.64, "highest_NQR_line_MHz": 4.34}, "C1": {"Vzz_1e21_V_per_m2": 3.45, "asymmetry": 0.07}, "C2": {"Vzz_1e21_V_per_m2": 3.35, "asymmetry": 0.06}, "H1": {"Vzz_1e21_V_per_m2": 2.82, "asymmetry": 0.04, "isotope": "2H", "quadrupole_coupling_size_MHz": 0.195, "highest_NQR_line_MHz": 0.148}, "H2": {"Vzz_1e21_V_per_m2": 2.78, "asymmetry": 0.04, "isotope": "2H", "quadrupole_coupling_size_MHz": 0.192, "highest_NQR_line_MHz": 0.146}, "H3": {"Vzz_1e21_V_per_m2": 2.78, "asymmetry": 0.03, "isotope": "2H", "quadrupole_coupling_size_MHz": 0.192, "highest_NQR_line_MHz": 0.145}, "H4": {"Vzz_1e21_V_per_m2": 2.76, "asymmetry": 0.03, "isotope": "2H", "quadrupole_coupling_size_MHz": 0.191, "highest_NQR_line_MHz": 0.145}, "H5": {"Vzz_1e21_V_per_m2": 2.8, "asymmetry": 0.04, "isotope": "2H", "quadrupole_coupling_size_MHz": 0.194, "highest_NQR_line_MHz": 0.147}, "H6": {"Vzz_1e21_V_per_m2": 2.77, "asymmetry": 0.03, "isotope": "2H", "quadrupole_coupling_size_MHz": 0.192, "highest_NQR_line_MHz": 0.145}, "Se": {"Vzz_1e21_V_per_m2": -31.5, "asymmetry": 0.72}, "I1": {"Vzz_1e21_V_per_m2": 61.7, "asymmetry": 0.09, "Vzz_axis": "towards a neighbouring Ga", "isotope": "127I", "quadrupole_coupling_size_MHz": 1027, "highest_NQR_line_MHz": 308}, "I2": {"Vzz_1e21_V_per_m2": 60.9, "asymmetry": 0.09, "Vzz_axis": "towards a neighbouring Ga", "isotope": "127I", "quadrupole_coupling_size_MHz": 1014, "highest_NQR_line_MHz": 304}, "I3": {"Vzz_1e21_V_per_m2": 61.6, "asymmetry": 0.13, "Vzz_axis": "towards a neighbouring Ga", "isotope": "127I", "quadrupole_coupling_size_MHz": 1025, "highest_NQR_line_MHz": 306}}}, "ground_state": {"method": "r²SCAN+rVV10", "program": "dft", "energy_above_hull_meV_per_atom": 16, "magnetic_order": "none"}, "notes_on_the_results": {"notes": ["By Löwdin's projections, I1's p orbital along the axis of Vzz holds 1.47 electrons, and the two across it 1.91 each on average; I2's p orbital along the axis of Vzz holds 1.47 electrons, and the two across it 1.91 each on average; I3's p orbital along the axis of Vzz holds 1.46 electrons, and the two across it 1.91 each on average. These counts move charge from anions to cations, so they compare only between sites with like neighbours, and to about 0.03 electron. In our tests such counts followed large changes of a gradient, but not always those of about 10%.", "The remaining notes are on the crystal's structure and ground state.", "The ground state's band edges weren't searched for again with spin–orbit coupling, so its gap with that may be too wide."]}, "run_times": {"this_property": ["r²SCAN+rVV10 single point with electric field gradients (52 atoms, 45 k-points): 41 s on 16 vCPUs (Intel Xeon).", "r²SCAN+rVV10 single point (52 atoms, 45 k-points): 78 s on 16 vCPUs (Intel Xeon).", "Together these used 32 vCPU-minutes."]}}